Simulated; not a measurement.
{"formula": "CrMn2Fe", "space_group": "Fm-3m", "property": "magnetocrystalline anisotropy and orbital moments", "method": {"name": "r²SCAN with spin–orbit coupling, by second variation with a local stand-in for r²SCAN's exchange–correlation kernel in the spins' response", "program": "dft", "known_error": "We haven't tested its orbital moments against measurements."}, "notes": ["In the calculated order, spins are opposed in all of the Cr–Mn pairs at 2.54 Å and in none of the Fe–Mn pairs at 2.54 Å. The real crystal's pattern can be another.", "Orbital moments are means over a site's atoms, within atomic spheres, in second variation, and positive where parallel to the atom's spin.", "The finest k-mesh has 729 points, with 41 empty bands and a smearing of 0.1 eV.", "The remaining notes are on the crystal's structure and ground state.", "r²SCAN puts the magnetic metals Cr, Fe and Co too low in energy beside many of their compounds, so one that has been made can seem unstable, most of all where that element is among its competing phases.", "r²SCAN can give a metal moments that are too large, or that the real one lacks, and can choose the wrong order.", "r²SCAN's large moments on Mn made several metals' volumes over 5% too large in our tests."], "structure": {"cell": {"a": 5.856}, "sites": [["Cr", "4a", 0, 0, 0], ["Mn", "8c", 0.25, 0.25, 0.25], ["Fe", "4b", 0.5, 0.5, 0.5]], "relaxed_in": "r²SCAN", "starting_structure": "a calculated one from the Alexandria database"}, "values": {"anisotropy_constant_MJ_per_m3": null, "spin_magnetisation_T": 0.93, "orbital_moments_μB": {"spins along a": {"Cr": -0.014, "Mn": 0.007, "Fe": -0.013}}}, "ground_state": {"method": "r²SCAN", "program": "dft", "energy_above_hull_meV_per_atom": 48, "magnetic_order": "ferrimagnetic"}, "notes_on_the_results": {"notes": ["Spin–orbit coupling is added to the collinear state by second variation. In r²SCAN the spin moments within atomic spheres are Cr −2.88, Mn 3.24, Fe 0.82 μB.", "The crystal and its order are cubic, so to second order in the coupling no direction is favoured. The fourth-order constant that is left isn't calculated. In a metal it is usually some hundredths of a MJ/m³, but can be much more where an atom has a large orbital moment."]}, "run_times": {"this_property": ["r²SCAN single point with force-theorem magnetic anisotropy (4 atoms, 9×9×9 k-mesh, spin-polarised): 30 s on 4 vCPUs (Intel Xeon)."]}}